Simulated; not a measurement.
{"formula": "Mg4Pd2In3", "space_group": "C2/m", "property": "orbital make-up of the electronic states", "method": {"name": "r²SCAN, with Löwdin's projections of the states", "program": "our DFT code", "known_error": "In our tests on 61 crystals, our DFT code and VASP agreed within 0.05 eV on a centre and 1 point on a share nine times in ten, but another choice of orbitals often changes a share by 10 to 60% of itself, and typically moves a centre by 0.1 eV, or by 0.3 for an early metal's d and 0.7 for a metal's p."}, "notes": ["Our DFT code projects the states on free atoms' orbitals, made orthogonal by Löwdin's method, and our own script averages over energy, so counts and shares are approximate.", "A shell's centre is the mean energy of the middle 80% of its filled states, over all its element's atoms, and its marks are the means around their 10% and 90% points. Its count includes its share of the bonds, so a formally empty shell has one too.", "Energies are from the Fermi level, and states are counted down to −12 eV, or −17 for In 5s and In 5p. A shell may have gaps between its marks, so its centre is a mean and needn't be a level. Weight in a distant band can pull a mark far out, and the centre too.", "Densities of states are of both spins, and are converged to about 5%, except beside narrow peaks and in dips. Those at the Fermi level are averaged over about 0.1 eV, so beside a steep edge they take in its tail.", "The rest of the states lies in shells that aren't named, such as most elements' outer s, or in no orbital, as between the atoms. Most metals' empty p shells aren't projected on, so their neighbours' counts and shares take in part of that weight.", "These states are calculated without spin–orbit coupling, which would split In 5p."], "values": {"filled_shells": {"Pd 4d": {"electrons_per_atom": 9.5, "centre_eV": -3.5, "lower_mark_eV": -4.5, "upper_mark_eV": -2.4}, "In 5s": {"electrons_per_atom": 1.4, "centre_eV": -5.87, "lower_mark_eV": -8.2, "upper_mark_eV": -1.8}, "In 5p": {"electrons_per_atom": 2.9, "centre_eV": -2.83, "lower_mark_eV": -6.1, "upper_mark_eV": -0.6}}, "states_at_the_fermi_level_per_eV_per_atom": 0.25, "mean_states_per_eV_per_atom_in_ranges_from_the_fermi_level": {"−1.5 to 0 eV": 0.34, "−0.3 to 0 eV": 0.26, "0 to 0.3 eV": 0.26, "0 to 1.5 eV": 0.29}, "shares_at_the_fermi_level_percent": {"In 5p": 55, "Pd 4d": 10, "In 5s": 7, "the rest": 27}, "states_at_the_fermi_level_per_eV_per_atom_of_its_element": {"Pd 4d": 0.12, "In 5s": 0.054, "In 5p": 0.42}}, "structure": {"cell": {"a": 13.978, "b": 4.596, "c": 5.718, "beta": 99.91}, "sites": [["Mg", "4i", 0.2151, 0, 0.1761], ["Mg", "4i", 0.4134, 0, 0.6379], ["Pd", "4i", 0.4011, 0, 0.1075], ["In", "2a", 0, 0, 0], ["In", "4i", 0.1506, 0, 0.657]], "relaxed_in": "r²SCAN", "starting_structure": "a calculated one from the Alexandria database"}, "ground_state": {"method": "r²SCAN", "program": "our DFT code", "energy_above_hull_meV_per_atom": 5, "magnetic_order": "none"}, "notes_on_the_results": {"notes": ["Within 1.5 eV of the Fermi level the density of states, per eV and atom and averaged over about 0.1 eV, is highest (0.43) at the lower end of that range. Within 1.5 eV of the Fermi level it is lowest (0.25) at −0.05 eV."]}, "run_times": {"this_property": ["Our DFT code, r²SCAN single point with density of states (9 atoms, 448 k-points, 2,700-point k-mesh for the density of states): 50 s on 16 vCPUs (AMD EPYC)."]}}